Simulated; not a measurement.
{"material": "amorphous Al₀.₉Ga₀.₁O₁.₅ on InGaP₂", "family": "amorphous insulators on silicon, germanium and other cubic channels", "design": {"channel": "InGaP2", "host": "Al", "guest": "Ga", "share": 0.1, "nitrogen": 0}, "what": "band alignment of amorphous Al₀.₉Ga₀.₁O₁.₅ and InGaP₂(001), as the mean of 10 stacks", "method": "A stack is periodic, with two abrupt interfaces on InGaP₂(001), and has no native oxide, interlayer or hydrogen. No fixed charge is added. Both of the channel's faces end in Ga and In. The insulator has just enough extra anions to take the electrons of the faces' cut bonds. The channel is an unstrained, ordered cell of eight atoms, and not a random alloy. The insulator was melted and quenched between the faces by the learned potential PET-MAD, with every mass set to 25 u, under restraints that keep the channel whole, its back bonds free of anions, the anions apart and the film unpolarised. Then r²SCAN relaxed it for up to about eight steps at one k-point, with the channel's inner planes held, and lined up the two sides by the potentials at their atoms. The insulator's edges are medians over 6 cells of the glass alone, which PET-MAD quenched and r²SCAN relaxed. They are from PBE0 with 1/ε∞ of exact exchange, in one snapshot of PET-MAD's zero-point and 300 K vibrations. The channel's edges are HSE06's at r²SCAN's lattice, with the valence edge raised as spin–orbit coupling raises r²SCAN's. The code is our DFT code, but for the channel's lattice and spin–orbit shift and the glass's ε∞, which are VASP's. VASP is version 6.6.1, in our patched build r9 for the channel, and our patched build r10 for the permittivity. Stacks and cells of the glass are tested by their structures, with limits of our own, and those that fail are left out of the means. A stack fails if no chain of bonds leads through its insulator, if it holds a molecule of N₂, or if it partly crystallised. A cell of the glass fails for either of the last two reasons, and also counts as partly crystallised if neighbouring cations' bond-order vectors q₆ overlap by over 0.5 on average. One with a bond between two anions is also run in r²SCAN on 2×2×2 k-points, and fails unless it has a gap of at least 0.5 eV there. Any that fail several tests are counted under only one. The method's own check against measurements was made without these tests. PET-MAD gives forces in two ways, as the gradient of its energy and by a quicker direct prediction, which needn't agree with it. The glass alone was quenched with the gradient. The stacks, and the glasses in the method's own check against measurements, were quenched with the direct forces. On average, the middles of the stacks' films are 96% as dense as the glass. The optical permittivity is from r²SCAN in VASP.", "check_against_measurements": {"summary": "This method failed its check, against internal photoemission from one group on 12 channels and photoemission from seven groups on silicon. Between channels, a change in the insulator's conduction edge over the channel's valence edge was 0.68 eV off (root mean square), where 0.5 was allowed and predicting no change gives 0.70. A change of insulator was 0.69 eV off for electrons, against 0.64, and 0.87 for holes, against 0.92. Without silica, both were about twice as far off as predicting no change. Against internal photoemission, the conduction edges of insulators other than silica lay 0.5 eV too low on silicon, on average, and 0.5 eV too high on germanium. Barriers for holes were 0.7 eV too high on average, and Al₂O₃'s and HfO₂'s on silicon 0.9 to 2.3 eV too high. Nine of the alloy channels weren't compared, SiGe among them. The channel's gap, which the barrier for electrons subtracts, is unchecked, as are the density, the permittivity and the bonds.", "properties": {}}, "caveats": ["The potential feels no long-range field, and it sets where the ions near the interface end up, and so the interface's dipole. Melting eight pairs again in r²SCAN moved their mean barriers by up to 0.7 eV, and the standard errors leave that out.", "A stack has a gap if r²SCAN gives it over 0.3 eV at its one k-point. The others are averaged in, and the mean is unsound if they are the majority.", "By our own rule, a cell is partly crystallised if its cations' strongest Bragg peak is over half a perfect crystal's. Glassy ones have 0.15 to 0.4 of it, and some lie between.", "The hybrid's gaps of these glasses can miss those of real films by about 2 eV either way. Silica's is 9.9 eV against a measured 8.9 (Afanas'ev and Stesmans, 2000)."], "percent_of_stacks_with_a_gap": 100.0, "channel_gap_ev": 1.741, "values": {"electron_barrier_ev": 1.666, "hole_barrier_ev": 3.325, "insulator_gap_ev": 6.732, "density_g_cm3": 3.172, "optical_permittivity": 2.747}, "standard_errors_of_sampling": {"electron_barrier_ev": 0.11, "hole_barrier_ev": 0.149, "insulator_gap_ev": 0.1, "density_g_cm3": 0.042, "optical_permittivity": 0.021}, "standard_deviation_between_stacks_ev": 0.337, "with_the_glass_edges_from": {"r2scan": {"electron_barrier_ev": 0.789, "hole_barrier_ev": 1.385}, "hse06": {"electron_barrier_ev": 1.057, "hole_barrier_ev": 2.251}, "dielectric_dependent_pbe0_at_rest": {"electron_barrier_ev": 1.787, "hole_barrier_ev": 3.408}}, "tests_of_the_structures": {"stacks": {"calculated": 10, "passed": 10}, "cells_of_the_glass": {"calculated": 6, "passed": 6}}, "definitions": "The barrier for holes is the channel's valence edge less the insulator's, and that for electrons is the insulator's conduction edge less the channel's. By our own rule, the glass's valence edge passes over one filled level for every 20 anions, which in oxides usually puts it 0.2 to 0.7 eV under the highest, and with nitrogen can put it further. Its conduction edge passes over up to as many empty levels that are spread over fewer than ten atoms.", "run_times": ["r²SCAN and HSE06 on the channel's crystal in our DFT code (8 atoms): 85 s on 16 vCPUs (Intel Xeon).", "melt and quench of the insulator on the channel with PET-MAD, 10 runs (255 atoms): 590 to 1,757 s each on 16 vCPUs (AMD EPYC, Intel Xeon).", "r²SCAN relaxation of the stack in our DFT code, 10 runs (255 atoms): 200 to 694 s each on 16 vCPUs (AMD EPYC, Intel Xeon).", "melt, quench and vibrations of the glass with PET-MAD, on its energy's gradient, 6 runs (125 atoms): 6,760 to 6,919 s each on 4 vCPUs (AMD EPYC).", "r²SCAN relaxation of the glass in our DFT code, 6 runs (125 atoms): 109 to 301 s each on 16 vCPUs (AMD EPYC).", "levels of the glass in our DFT code, once with HSE06 and twice with dielectric-dependent PBE0, 6 runs (125 atoms): 171 to 451 s each on 16 vCPUs (AMD EPYC, Intel Xeon)."]}